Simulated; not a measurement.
{"formula": "Ce2Rh6H", "space_group": "Fm-3m", "property": "Bader charges", "method": {"name": "r²SCAN, with Bader's analysis of the density", "program": "our DFT code", "known_error": "In our tests on over 100 crystals, our DFT code's and VASP's mean charges of an element differed by 0.01 e in the median, and by about 0.3 e at most, in perchlorates, where our DFT code's match a calculation with all the electrons."}, "notes": ["A Bader charge is not an oxidation state: in a salt it's usually smaller, and in an alloy it also counts how the atoms share the space.", "Our own script averages the atoms' charges, and gives any maximum of the density on a bond between two like atoms of a non-metal or metalloid to those atoms.", "Electrons between the atoms, as in an electride, count as an atom's unless the density has a maximum there.", "The remaining notes are on the crystal's structure and ground state.", "r²SCAN leaves the 4f electron of trivalent Ce at the Fermi level, which can make an insulator a metal. A partly filled 4f shell has several states in r²SCAN, and a calculation can end in one that is up to 0.1 eV per atom above the lowest."], "structure": {"cell": {"a": 8.107}, "sites": [["Ce", "8c", 0.25, 0.25, 0.25], ["Rh", "24e", 0.2516, 0, 0], ["H", "4a", 0, 0, 0]], "relaxed_in": "r²SCAN", "starting_structure": "a calculated one from the Alexandria database"}, "values": {"mean_charges_e": {"Ce": 1.39, "Rh": -0.45, "H": -0.11}, "mean_basin_volumes_Å3": {"Ce": 16.0, "Rh": 16.4, "H": 2.9}}, "ground_state": {"method": "r²SCAN", "program": "our DFT code", "energy_above_hull_meV_per_atom": 0, "magnetic_order": "none"}, "run_times": {"this_property": ["Our DFT code, r²SCAN single point with Bader charges (9 atoms, 9×9×9 k-mesh): 29 s on 4 vCPUs (Intel Xeon)."]}}